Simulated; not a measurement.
{"series": "Exchange of hydroxide, oxide or water for HF, to give Sb(III) with 3 × fluoride, at a net charge of q", "what_changes": "the net charge q, by protons", "about": "These values are gathered from the members' own records, and the series may have further members that aren't given here. A pair of members is compared in the methods that have both. The methods disagree on it if two put it in opposite orders, each by more than any stated margin, and it's otherwise too close to tell if one is within that margin. Signs are counted likewise. A percentage is null where the mean size is within the margin. Agreement between methods doesn't show that they're right.", "quantities": [{"quantity": "log₁₀ K of exchange, with 12 outer waters", "methods_and_checks": ["Single points in def2-TZVPD and SMD water, with any CCSD(T) in a local approximation (DLPNO) and near its basis limit, on B3LYP-D4's structures and vibrations of the lowest forms that a learned potential proposed, at 25 °C. Any CCSD(T) has ωB97M-V's outer waters. All methods share their arrangements, which scatter by about 6 kJ/mol a solute, so small differences between members may be chance. We found too few measured constants of this sort to check it. As a rough guide, this is the check of our binding constants. Against 553 binding constants that were measured, or follow from measured constants, ωB97M-V's values with 12 outer waters were 2.5 powers of ten off on average (50% of their mean size), with a mean error of +1.8."], "members": [{"member": "q = 0", "note": "[SbF₂(OH)(H₂O)₂] + HF ⇌ [SbF₃(H₂O)₂] + H₂O. Its record lists a doubt.", "ωB97M-V": 3.7, "PBE0-D3(BJ)": 2.9, "r²SCAN-D4": 2.7, "CCSD(T)": 2.9}, {"member": "q = −1", "note": "[SbF₂(OH)₂]⁻ + HF ⇌ [SbF₃(OH)]⁻ + H₂O.", "ωB97M-V": 2.6, "PBE0-D3(BJ)": 1.7, "r²SCAN-D4": 0.6, "CCSD(T)": 1.9}], "agreement": {"margin": 0.5, "all methods": {"on_each_member's_sign": {"agree": 2, "disagree": 0}, "on_each_pair's_order": {"agree": 1, "disagree": 0}}, "PBE0-D3(BJ) against ωB97M-V": {"on_each_member's_sign": {"agree": 2, "disagree": 0}, "on_each_pair's_order": {"agree": 1, "disagree": 0}, "mean_difference": -0.85, "mean_absolute_difference_as_percent_of_the_mean_size": 27.0, "mean_absolute_difference_in_changes_between_members_as_percent_of_their_mean_size": 9.1}, "r²SCAN-D4 against ωB97M-V": {"on_each_member's_sign": {"agree": 2, "disagree": 0}, "on_each_pair's_order": {"agree": 1, "disagree": 0}, "mean_difference": -1.5, "mean_absolute_difference_as_percent_of_the_mean_size": 47.6, "mean_absolute_difference_in_changes_between_members_as_percent_of_their_mean_size": 90.9}, "CCSD(T) against ωB97M-V": {"on_each_member's_sign": {"agree": 2, "disagree": 0}, "on_each_pair's_order": {"agree": 1, "disagree": 0}, "mean_difference": -0.75, "mean_absolute_difference_as_percent_of_the_mean_size": 23.8, "mean_absolute_difference_in_changes_between_members_as_percent_of_their_mean_size": 9.1}}}, {"quantity": "log₁₀ K of exchange, with no outer waters", "methods_and_checks": ["Single points in def2-TZVPD and SMD water, with any CCSD(T) in a local approximation (DLPNO) and near its basis limit, on B3LYP-D4's structures and vibrations of the lowest forms that a learned potential proposed, at 25 °C. Each species' form was chosen by ωB97M-V, allowing for outer waters, and so needn't be its lowest without them, or in another method. We found too few measured constants of this sort to check it. As a rough guide, this is the check of our binding constants. Against 553 binding constants that were measured, or follow from measured constants, ωB97M-V's values with no outer waters were 9.3 powers of ten off on average (185% of their mean size), with a mean error of +9.3."], "members": [{"member": "q = 0", "note": "[SbF₂(OH)(H₂O)₂] + HF ⇌ [SbF₃(H₂O)₂] + H₂O. Its record lists a doubt.", "ωB97M-V": 6.1, "PBE0-D3(BJ)": 5.8, "r²SCAN-D4": 6.5, "LC-ωPBE-D3(BJ)": 6.2, "CCSD(T)": 5.3}, {"member": "q = −1", "note": "[SbF₂(OH)₂]⁻ + HF ⇌ [SbF₃(OH)]⁻ + H₂O.", "ωB97M-V": 7.4, "PBE0-D3(BJ)": 7.1, "r²SCAN-D4": 7.6, "LC-ωPBE-D3(BJ)": 7.6, "CCSD(T)": 6.7}], "agreement": {"margin": 0.5, "all methods": {"on_each_member's_sign": {"agree": 2, "disagree": 0}, "on_each_pair's_order": {"agree": 1, "disagree": 0}}, "PBE0-D3(BJ) against ωB97M-V": {"on_each_member's_sign": {"agree": 2, "disagree": 0}, "on_each_pair's_order": {"agree": 1, "disagree": 0}, "mean_difference": -0.3, "mean_absolute_difference_as_percent_of_the_mean_size": 4.4, "mean_absolute_difference_in_changes_between_members_as_percent_of_their_mean_size": 0.0}, "r²SCAN-D4 against ωB97M-V": {"on_each_member's_sign": {"agree": 2, "disagree": 0}, "on_each_pair's_order": {"agree": 1, "disagree": 0}, "mean_difference": 0.3, "mean_absolute_difference_as_percent_of_the_mean_size": 4.4, "mean_absolute_difference_in_changes_between_members_as_percent_of_their_mean_size": 15.4}, "LC-ωPBE-D3(BJ) against ωB97M-V": {"on_each_member's_sign": {"agree": 2, "disagree": 0}, "on_each_pair's_order": {"agree": 1, "disagree": 0}, "mean_difference": 0.15, "mean_absolute_difference_as_percent_of_the_mean_size": 2.2, "mean_absolute_difference_in_changes_between_members_as_percent_of_their_mean_size": 7.7}, "CCSD(T) against ωB97M-V": {"on_each_member's_sign": {"agree": 2, "disagree": 0}, "on_each_pair's_order": {"agree": 1, "disagree": 0}, "mean_difference": -0.75, "mean_absolute_difference_as_percent_of_the_mean_size": 11.1, "mean_absolute_difference_in_changes_between_members_as_percent_of_their_mean_size": 7.7}}}, {"quantity": "the product's shortest bond from the centre to that ligand, in Å", "methods_and_checks": ["B3LYP-D4 in C-PCM water, with no outer waters. Each species' form was chosen by ωB97M-V, allowing for outer waters, and so needn't be its lowest without them, or in another method."], "members": [{"member": "q = 0", "note": "In [SbF₃(H₂O)₂].", "B3LYP-D4": 1.984}, {"member": "q = −1", "note": "In [SbF₃(OH)]⁻.", "B3LYP-D4": 2.011}]}]}